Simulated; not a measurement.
{"formula": "CuInGeSe4", "space_group": "I-4", "property": "large polarons", "method": {"name": "r²SCAN+rVV10, by Fröhlich's model and Feynman's solution of it, from the band masses, the Born charges and the vibrations at Γ, with the response to a field in r²SCAN", "program": "dft", "known_error": "In our tests on six simple semiconductors and halides, the electrons' coupling lay within 20% of the value that follows from measurements in five (listed by Devreese, arXiv:cond-mat/0004497) and was half of it in CuCl (whose measured phonon we took from memory), and holes, edges of d or f bands and compounds of Pb, Bi or Po weren't tested."}, "notes": ["Spin–orbit coupling is left out. Where an edge is made of the levels of In or Se, other than s levels, it can change that carrier's mass severalfold, and the other values change with the mass.", "Masses are in electron masses, at the polar phonons' energy from each band edge, and α is the Fröhlich coupling. The model leaves out short-range forces, which can trap a carrier whatever its α.", "The remaining notes are on the crystal's structure and ground state.", "r²SCAN+rVV10 puts Cu's and Ag's filled d levels too high, so such a compound's gap is typically 0.6 to 1.1 eV too narrow, and can close."], "caution": "Some of these results are doubtful; see the notes after them.", "values": {"electron_frohlich_coupling": 0.271, "electron_polaron_binding_meV": 6.3, "electron_polaron_mass_m_e": 0.16, "hole_frohlich_coupling": 0.536, "hole_polaron_binding_meV": 13, "hole_polaron_mass_m_e": 0.71, "mean_longitudinal_polar_phonon_meV": 23}, "structure": {"cell": {"a": 5.744, "c": 10.655}, "sites": [["Cu", "2a", 0, 0, 0], ["In", "2b", 0, 0, 0.5], ["Ge", "2c", 0, 0.5, 0.25], ["Se", "8g", 0.2372, 0.232, 0.137]], "relaxed_in": "r²SCAN+rVV10", "starting_structure": "a calculated one from the Materials Project"}, "ground_state": {"method": "r²SCAN+rVV10", "program": "dft", "energy_above_hull_meV_per_atom": 0, "magnetic_order": "none"}, "notes_on_the_results": {"notes": ["ε∞ is 8.48 and ε₀ is 11.1, and 1/ε∞ − 1/ε₀, as a mean over directions, is 0.0275. The longitudinal polar modes that screen most lie between 10 and 35 meV. One mean stands for them only roughly.", "Electrons, at Γ: the conductivity mass is 0.15, and α uses ⟨√m⟩² = 0.15. Summed over the polar modes, α is 0.27, and with a mean phonon of 23 meV the length √(ħ/2mω) is 32.5 Å. The polaron is bound by 6.3 meV, and its mass is 0.16.", "Holes, at Γ: the conductivity mass is 0.64, and α uses ⟨√m⟩² = 0.61, over 2 bands. Summed over the polar modes, α is 0.54, and with a mean phonon of 23 meV the length √(ħ/2mω) is 16.4 Å. The polaron is bound by 12.5 meV, and its mass is 0.71. By direction and band, the masses run from about 0.13 to 2.6 or more, so one mass stands for them only roughly.", "With so narrow a calculated gap, ε∞ and a light band's mass can be far off, and the polarons' values with them."]}, "run_times": {"this_property": ["r²SCAN+rVV10 finite-difference Γ-point phonons with their ground state (7 atoms, 128 k-points): 55 s on 16 vCPUs (AMD EPYC).", "r²SCAN DFPT permittivity and Born charges with their ground state (7 atoms, 128 k-points, 9×9×9 k-mesh for the density and further k-points of its own for the field's response): 85 s on 16 vCPUs (AMD EPYC).", "r²SCAN+rVV10 single point with band energies (7 atoms, 4×4×4 k-mesh, bands at 49 k-points): 16 s on 4 vCPUs (AMD EPYC).", "Together these used 38 vCPU-minutes."]}}